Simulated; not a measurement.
{"formula": "ThAsTe", "space_group": "P4/nmm", "property": "Seebeck coefficient against doping and temperature", "of": {"carriers": "holes"}, "method": {"name": "Boltzmann equation at a constant relaxation time, on HSE06's bands with spin–orbit coupling, as our own script fitted them to its levels and r²SCAN's", "program": "The DFT code and BoltzTraP2 26.3.1", "known_error": "In our tests on five undoped semimetals at 300 K, it had the wrong sign in two, and missed the measured coefficients by 8 to 79 μV/K, while it gave another, Fe₂VAl, a false gap of about 1 eV. In later tests with the DFT code on ScAs and WSi₂, whose bands overlap by over 1 eV, it had the right signs, and missed their small coefficients by up to 7 μV/K. Our only test on a doped crystal whose bands overlap by over 0.1 eV in r²SCAN was Cu₃SbSe₄, which is really a semiconductor, and there it missed measured coefficients by up to 370 μV/K."}, "notes": ["Each mass is that of one parabolic band with as many holes and the same conductivity or Seebeck coefficient. Those are of the holes alone, and count the undoped crystal's own among them.", "While one sign of carrier conducts, the coefficient depends on how the relaxation time changes with energy, and not on its length. The second set of values has scattering in proportion to the density of states, which in doped crystals missed measurements by more, nearly always falling short, and sometimes had the wrong sign. Among undoped semimetals it had the measured sign in CoSi, NbP, NbAs, TaAs and ScAs, but on r²SCAN's bands not in Fe₂VAl.", "Doping only moves the Fermi level in the static crystal's bands, which is crude at 10²¹ per cm³. Phonon drag and polarons are left out, and whether the crystal can be so doped or so heated isn't calculated.", "The remaining notes are on the crystal's structure and ground state.", "A real form can lie above another if it is made at high pressure or temperature. DFT can also misrank two forms, as r²SCAN puts rutile above anatase, and hcp Co above bcc."], "caution": "Some of these results are doubtful; see the notes after them.", "structure": {"origin_choice": 2, "cell": {"a": 4.309, "c": 8.829}, "sites": [["Th", "2c", 0.25, 0.25, 0.2415], ["As", "2a", 0.75, 0.25, 0], ["Te", "2c", 0.25, 0.25, 0.6282]], "relaxed_in": "r²SCAN+rVV10", "starting_structure": "a calculated one from the Materials Project"}, "values": {"seebeck_coefficient_microvolt_per_K": null}, "ground_state": {"method": "r²SCAN+rVV10", "program": "dft", "energy_above_hull_meV_per_atom": 12, "magnetic_order": "none"}, "notes_on_the_results": {"notes": ["The interpolation misses further points by about 44 meV, which is more than our check allows. So the figures are only a guide, and aren't counted as this crystal's values.", "The bands are r²SCAN's, corrected by a fit to HSE06's own levels at 59 k-points. Near the edges the fit misses a point that is left out of it by about 8 meV, on average.", "The bands have an overlap of 3.71 eV, against an overlap of 2.85 eV in r²SCAN with spin–orbit coupling. A narrow gap or an overlap can change much with the method, and these results with it. HSE06 was made self-consistent on a thin k-mesh, which can widen a narrow gap by about 0.05 eV. HSE06 places f bands only roughly, so these results would be unreliable if the narrow f bands of Th lay near a band edge, which this calculation doesn't tell.", "Within 0.3 eV of their top, the valence bands have maxima at a point near k = (0.5, 0.5, 0.19) (2 valleys). Here k is in the reciprocal axes of the conventional cell. Valleys with a barrier of under 15 meV between them count as one.", "BoltzTraP2 interpolated the bands from 690 k-points that symmetry leaves distinct, and misses further points in and around the overlap by about 44 meV.", "If the real crystal has a gap, even HSE06 may leave it too narrow or closed, since the structure was relaxed without one, which can move the bonds that set it.", "The undoped crystal's own electrons and holes change the coefficient by 10 μV/K or more up to 10²⁰ per cm³ at 300 K, up to 10²¹ at 600 K and up to 10²¹ at 900 K, and the second set's often at heavier doping and lower temperature too. Those values hang on the overlap, and on giving electrons and holes the same relaxation time.", "The undoped values hang on the overlap, and the coefficient above all on the assumption that electrons and holes have the same relaxation time. At 300 and 600 K the two sets disagree even in its sign, so the bands alone don't settle it.", "The values without an axis are for grains of all orientations side by side. It can conduct under 5% as well along c as it does at best, so the coefficient there is of little use, and a few carriers of the other sign can set it.", "The highest power factor is sought among the dopings of 10¹⁷ to 10²¹ per cm³ that give the coefficient the carriers' own sign, and leave the Fermi level within 0.5 eV of the overlap. At 900 K it is still rising at one of those limits. At 300, 600 and 900 K its coefficient is under 100 μV/K in size, so the carriers' own conduction of heat would leave a poor thermoelectric.", "The remaining notes are on the crystal's structure and ground state.", "The crystal lies 12 meV per atom above another structure of this formula, one built by analogy with a form of UAsTe, in space group I4/mmm."]}, "run_times": {"this_property": ["r²SCAN single point, 2 runs (6 atoms): 8 s (64 k-points) and 14 s (512 k-points) on 4 vCPUs (AMD EPYC).", "r²SCAN single point with band energies (6 atoms, 294 k-points, bands at 144 k-points): 15 s on 4 vCPUs (AMD EPYC).", "r²SCAN+SOC single point with band energies, 10 runs (6 atoms, 294 k-points): from 12 s (bands at 10 k-points) to 28 s (bands at 88 k-points) on 16 vCPUs, summing to 3.1 min.", "Gaussian-process model of a hybrid's correction to the bands, 4 runs: 1 to 2 s each on 4 vCPUs (AMD EPYC), summing to 5 s.", "HSE06+SOC single point with band energies, 3 runs (6 atoms, 32 k-points, light settings): from 42 s (bands at 15 k-points) to 1.9 min (bands at 19 k-points) on 16 vCPUs, summing to 3.4 min.", "BoltzTraP2, band interpolation and Boltzmann transport (6 atoms, 16 bands, 690 irreducible k-points): 16 s on 4 vCPUs (AMD EPYC).", "BoltzTraP2, band interpolation and search for valleys (6 atoms, 16 bands, 690 irreducible k-points): 13 s on 4 vCPUs (AMD EPYC).", "Together these used 1.8 vCPU-hours."]}}